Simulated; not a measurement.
{"formula": "Ni3PtGa2", "space_group": "Cmmm", "property": "Bader charges", "method": {"name": "r²SCAN, with Bader's analysis of the density", "program": "our DFT code", "known_error": "In our tests on over 100 crystals, our DFT code's and VASP's mean charges of an element differed by 0.01 e in the median, and by about 0.3 e at most, in perchlorates, where our DFT code's match a calculation with all the electrons."}, "notes": ["Sites are numbered by element in the order of the structure's list, and are given only where an element's atoms differ by 0.05 e or more.", "A Bader charge is not an oxidation state: in a salt it's usually smaller, and in an alloy it also counts how the atoms share the space.", "Our own script averages the atoms' charges, and gives any maximum of the density on a bond between two like atoms of a non-metal or metalloid to those atoms.", "Electrons between the atoms, as in an electride, count as an atom's unless the density has a maximum there.", "The values leave out spin–orbit coupling."], "structure": {"cell": {"a": 3.75, "b": 11.175, "c": 3.532}, "sites": [["Ni", "2a", 0, 0, 0], ["Ni", "4i", 0, 0.326, 0], ["Pt", "2c", 0.5, 0, 0.5], ["Ga", "4j", 0, 0.161, 0.5]], "relaxed_in": "r²SCAN", "starting_structure": "a calculated one from the Alexandria database"}, "values": {"mean_charges_e": {"Ni": -0.05, "Pt": -0.88, "Ga": 0.52}, "charges_of_unlike_sites_e": {"Ni1": 0.08, "Ni2": -0.11}, "mean_basin_volumes_Å3": {"Ni": 11.3, "Pt": 17.5, "Ga": 11.4}}, "ground_state": {"method": "r²SCAN", "program": "our DFT code", "energy_above_hull_meV_per_atom": 60, "magnetic_order": "none"}, "run_times": {"this_property": ["Our DFT code, r²SCAN single point with Bader charges (6 atoms, 1,200 k-points): 18 s on 4 vCPUs (AMD EPYC)."]}}